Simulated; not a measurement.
{"formula": "GaP", "space_group": "P6_3mc", "property": "point defect", "of": {"defect": "P vacancy"}, "method": {"name": "HSE06 supercell at one k-point, with the atoms held where r²SCAN left them after a search in PBEsol, and corrected for its size", "program": "VASP 6.6.1, with our DFT code for the band gap and the permittivities, and pydefect 0.10.1 for the correction", "known_error": "Seven anion vacancies' levels were 0.5 eV from measured ones on average."}, "notes": ["Charges from +3 to −3 were calculated, in a supercell of 48 atoms whose images lie 10.0 Å apart. There, at one mean-value k-point, away from Γ, VASP relaxed 20 defect structures with PBEsol, and then, with r²SCAN, the best at each charge that the defect held. A relaxation stops, often at its first step in the second functional, once it is predicted to gain under 4 meV more in the first or 8 meV in the second, and that gain is counted. One that runs out of steps may have up to 50 meV left. The size correction (after Kumagai and Oba) uses a static permittivity of 10.9 to 11.6 by axis.", "The remaining notes are on the crystal's structure and ground state.", "The gap in r²SCAN is typically 20 to 30% too narrow, by our tests."], "caution": "Some of these results are doubtful; see the notes after them.", "structure": {"cell": {"a": 3.844, "c": 6.334}, "sites": [["Ga", "2b", "1/3", "2/3", 0], ["P", "2b", "1/3", "2/3", 0.3739]], "relaxed_in": "r²SCAN", "starting_structure": "a calculated one from the Open Quantum Materials Database"}, "values": {"host_band_gap_eV": 2.17, "stable_charges": [3, 1, -1, -3], "further_charges_may_be_stable": true, "transition_levels": [{"charges": "+3/+1", "above_valence_band_eV": 0.05, "below_conduction_band_eV": 2.12}, {"charges": "+1/-1", "above_valence_band_eV": 1.11, "below_conduction_band_eV": 1.06}, {"charges": "-1/-3", "above_valence_band_eV": 1.67, "below_conduction_band_eV": 0.5}]}, "ground_state": {"method": "r²SCAN", "program": "our DFT code", "energy_above_hull_meV_per_atom": 10, "magnetic_order": "none"}, "notes_on_the_results": {"notes": ["VASP then ran HSE06 on seven of the defect's structures and on the perfect cell, with the atoms held. Those are the states that were stable in r²SCAN or might become so, and the hybrid hasn't tested any other charge. The valence-band top is the perfect cell's highest level, moved by r²SCAN's step from its k-point to the true top, and the gap of 2.2 eV is HSE06's by our DFT code.", "As the Fermi level rises through the gap, the defect's charge goes from +3 to +1, then −1, then −3. (+3/+1) lies 0.05 eV above the valence-band top and 2.12 eV below the conduction-band bottom. It takes more than one electron at once, but there the charge +2 lies 0.09 eV higher, so near that a negative U isn't shown. (+1/−1) lies 1.11 eV above the valence-band top and 1.06 eV below the conduction-band bottom. It takes more than one electron at once, but there the charge 0 lies 0.08 eV higher, so near that a negative U isn't shown. (−1/−3) lies 1.67 eV above the valence-band top and 0.50 eV below the conduction-band bottom. It takes more than one electron at once (negative U), and there the charge −2 lies 0.22 eV higher.", "Counting from the valence-band top, the study from r²SCAN's energies, in the same gap, has (+1/−1) at 1.03 eV; (−1/−3) at 1.54 eV.", "At a charge of +3, its 4 nearest Ga (at first 2.36 Å away) move about 0.5 Å outwards. At a charge of +1, its 4 nearest Ga (at first 2.36 Å away) move by under 0.05 Å on average. At a charge of −1, its 4 nearest Ga (at first 2.36 Å away) move about 0.35 Å inwards. At a charge of −3, one Ga atom nearby moves 2.2 Å, into the empty site, and then has 3 Ga at 2.40 Å.", "That near the valence-band top, and at so high a charge, (+3/+1) may not lie in the gap at all, given the error of the correction for the cell's size.", "At a charge of −3 it has in effect become Ga on P's site beside a vacancy of Ga. No barrier to that change was calculated, so a plain vacancy may persist, with other levels. Only the nearest neighbours are listed, so longer bonds may be left out.", "The remaining notes are on the crystal's structure and ground state.", "The crystal lies 10 meV per atom above another structure of this formula, a measured one (COD 9008846) in space group F-43m."]}, "run_times": {"this_property": ["Our DFT code, r²SCAN single point (4 atoms, 144 k-points): 5 s on 4 vCPUs (Intel Xeon Platinum 8375C).", "Our DFT code, HSE06 single point with band energies (4 atoms, 144 k-points, bands at 2 k-points): 13 s on 16 vCPUs (AMD EPYC).", "Our DFT code, r²SCAN single point with band energies (4 atoms, 320 k-points, bands at 4 k-points): 5 s on 4 vCPUs (AMD EPYC).", "Our DFT code, r²SCAN DFPT Γ-point phonons, permittivity and Born charges with their ground state (4 atoms, 245 k-points, 600-point k-mesh for the density and further k-points of its own for the field's response): 34 s on 4 vCPUs (AMD EPYC).", "pydefect, finite-size charge corrections, 29 runs: 1 to 3 s each on 4 vCPUs, summing to 61 s.", "Its runs, timed or not, include those on the perfect crystal, and the semilocal search for the defect's structures."]}}